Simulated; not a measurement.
{"formula": "Gd2RuPt", "space_group": "P4/mmm", "property": "orbital make-up of the electronic states", "method": {"name": "r²SCAN, with Löwdin's projections of the states", "program": "our DFT code", "known_error": "In our tests on 61 crystals, our DFT code and VASP agreed within 0.05 eV on a centre and 1 point on a share nine times in ten, but another choice of orbitals often changes a share by 10 to 60% of itself, and typically moves a centre by 0.1 eV, or by 0.3 for an early metal's d and 0.7 for a metal's p."}, "notes": ["Our DFT code projects the states on free atoms' orbitals, made orthogonal by Löwdin's method, and our own script averages over energy, so counts and shares are approximate.", "A shell's centre is the mean energy of the middle 80% of its filled states, over all its element's atoms, and its marks are the means around their 10% and 90% points. Its count includes its share of the bonds, so a formally empty shell has one too.", "r²SCAN puts Gd's filled 4f states about 3 eV too high, and its empty ones too low.", "Energies are from the Fermi level, and states are counted down to −12 eV, or −17 for Gd 5d. A shell may have gaps between its marks, so its centre is a mean and needn't be a level. Weight in a distant band can pull a mark far out, and the centre too.", "Densities of states are of both spins, and are converged to about 5%, except beside narrow peaks and in dips. Those at the Fermi level are averaged over about 0.1 eV, so beside a steep edge they take in its tail.", "The rest of the states lies in shells that aren't named, such as most elements' outer s, or in no orbital, as between the atoms. Most metals' empty p shells aren't projected on, so their neighbours' counts and shares take in part of that weight.", "The d shell of Gd is wide enough to take in part of the neighbours' states, so its weight in the filled states and at the Fermi level can be too high.", "These states are calculated without spin–orbit coupling, which would split Gd 4f and Pt 5d.", "The remaining notes are on the crystal's structure and ground state.", "r²SCAN can give a metal moments that are too large, or that the real one lacks, and can choose the wrong order."], "caution": "The crystal's structure or ground state is in some doubt; see the notes after the results.", "structure": {"cell": {"a": 3.477, "c": 6.889}, "sites": [["Gd", "2g", 0, 0, 0.244], ["Ru", "1c", 0.5, 0.5, 0], ["Pt", "1d", 0.5, 0.5, 0.5]], "relaxed_in": "r²SCAN", "starting_structure": "a calculated one from the Open Quantum Materials Database"}, "values": {"filled_shells": {"Gd 5d": {"electrons_per_atom": 2.1, "centre_eV": -2.52, "lower_mark_eV": -4.4, "upper_mark_eV": -0.7}, "Gd 4f": {"electrons_per_atom": 7.1, "centre_eV": -4.84, "lower_mark_eV": -4.9, "upper_mark_eV": -4.7}, "Ru 4d": {"electrons_per_atom": 7.4, "centre_eV": -1.73, "lower_mark_eV": -3.0, "upper_mark_eV": -0.9}, "Pt 5d": {"electrons_per_atom": 9.0, "centre_eV": -3.38, "lower_mark_eV": -4.3, "upper_mark_eV": -1.9}}, "states_at_the_fermi_level_per_eV_per_atom": 0.24, "mean_states_per_eV_per_atom_in_ranges_from_the_fermi_level": {"−1.5 to 0 eV": 0.85, "−0.3 to 0 eV": 0.24, "0 to 0.3 eV": 0.28, "0 to 1.5 eV": 0.59}, "shares_at_the_fermi_level_percent": {"Gd 5d": 43, "Ru 4d": 23, "Pt 5d": 8, "Gd 4f": 2, "the rest": 23}, "states_at_the_fermi_level_per_eV_per_atom_of_its_element": {"Gd 5d": 0.21, "Gd 4f": 0.01, "Ru 4d": 0.23, "Pt 5d": 0.079}}, "ground_state": {"method": "r²SCAN", "program": "our DFT code", "energy_above_hull_meV_per_atom": 9, "magnetic_order": "ferrimagnetic"}, "notes_on_the_results": {"notes": ["Within 1.5 eV of the Fermi level the density of states, per eV and atom and averaged over about 0.1 eV, is highest (1.90) at the lower end of that range. Within 1.5 eV of the Fermi level it is lowest (0.21) at −0.05 eV.", "The remaining notes are on the crystal's structure and ground state.", "Learned potentials relaxed some other structures of this formula and put them higher, and DFT didn't calculate them, so one may still be lower."]}, "run_times": {"this_property": ["Our DFT code, r²SCAN single point with density of states (4 atoms, 500 k-points, 3,610-point k-mesh for the density of states, spin-polarised): 1.9 min on 4 vCPUs (Intel Xeon)."]}}